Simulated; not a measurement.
{"formula": "ZrTiF6", "space_group": "R-3m", "property": "lattice thermal conductivity", "of": {"temperature_K": 300}, "method": {"name": "the phonons' Boltzmann equation with three-phonon, four-phonon and isotope scattering but none by spins, and wave-like tunnelling between branches, on forces from r²SCAN+U", "program": "The DFT code, phono3py 4.13 and FourPhonon 1.3, with our own scripts for the force constants", "known_error": "In our tests near 300 K, some in PBEsol, crystals that were too anharmonic for this method or had imaginary modes came out at 0.3 to 4 times the measured value."}, "notes": ["Those differ slightly, which adds to the error of any difference between the runs, and can by itself fail a check.", "Wavevectors q are in the reciprocal axes of the conventional cell.", "The remaining notes are on the crystal's structure and ground state.", "In our tests on five chlorides and bromides, the gap in r²SCAN with a U was up to 1.5 eV too narrow. We have tested no fluoride, whose gap may be several eV too narrow.", "r²SCAN+U can choose the wrong magnetic order, or give one to a crystal that really has none.", "With a U, an order of the d orbitals can distort a crystal far more than it really does."], "caution": "Some of these results are doubtful; see the notes after them.", "structure": {"cell": {"a": 5.866, "c": 14.2}, "sites": [["Zr", "3a", 0, 0, 0], ["Ti", "3b", 0, 0, 0.5], ["F", "18h", 0.1622, 0.8378, 0.082]], "relaxed_in": "r²SCAN+U (U = 1.4 eV on Ti)", "starting_structure": "a measured one from the Crystallography Open Database"}, "values": {}, "ground_state": {"method": "r²SCAN+U", "program": "dft", "energy_above_hull_meV_per_atom": 34, "magnetic_order": "antiferromagnetic"}, "notes_on_the_results": {"notes": ["The conductivity isn't settled, since at 300 K the calculated widths of its phonons are on average 8.3% of their frequencies, and we trust this perturbation theory only up to 8%. Without four-phonon scattering, whose calculated rates are unsure once they are so high, the mean width would be 5.0%. The fitted force constants give no imaginary phonon.", "The solution itself came to 2.29 W/(m K), as a mean over directions. That and the figures below may be far off, and count as no values. In our tests, crystals that were too anharmonic mostly came out at 0.4 to 0.9 times their measured conductivities, but CuI at 4 times. The force constants were fitted to the forces in 52 randomly displaced supercells, with Born charges found by perturbation theory with PBEsol+U, on the crystal as relaxed in that, with a U of 4 eV on Ti.", "By direction, the solution came to 2.26 W/(m K) in the plane of a and b, and 2.34 along c.", "The forces are those of the antiferromagnetic state that was calculated, at 0 K. Its spins or orbitals then have less symmetry than the crystal, so the fit averages the force constants over their domains, and misses the harmonic forces by 11.1%. Heat that the spins carry is left out, and so is their scattering of phonons. That scattering would lower the lattice's part, above all where the spins are disordered. In our test at 300 K, MnF₂, MnO and MnTe, and NiO and Fe₂O₃ with a U, came out at 0.7 to 1.4 times their measured conductivities, but Cr₂O₃ at 3.4 times.", "The heat capacity is 2.01 MJ/(m³ K). In displacements as large as classical thermal motion's, the cubic forces are 21% of the harmonic ones. The strongest bonds set that figure, which says little of a loosely held atom. Over all the modes, most of which carry little heat, the phonons' widths are on average 8.3% of their frequencies, and would be 5.0% without four-phonon scattering. Four-phonon collisions make 33% of the scattering of those that carry the heat.", "Half of the heat is carried by phonons below 77 cm⁻¹, and nine tenths below 279, in a spectrum that reaches 624 and whose widest gap runs from 356 to 463. Half is carried by free paths of over 2.4 nm, in modes that hold 7.1% of the heat capacity. Half is carried by phonons that are faster than 3.2 km/s, and half by those that live longer than 0.60 ps. These medians follow whichever modes still carry the heat, so more scattering can raise them.", "By frequency, in steps of 50 cm⁻¹ from zero, the shares of the heat are 23, 43, 7, 5, 9, 5 and 6%, with 1% above 350. By branch, counted from the lowest at each wavevector, the first 6 carry 14, 21, 14, 9, 5 and 8%, and the other 18 together 28%.", "These are the 8 modes with the largest shares of the heat on this mesh of 1,215 wavevectors, each with its number of equivalent wavevectors, its frequency, speed and lifetime, and their joint share: branch 6 at q = (1/9, 0, 0), ×6, 47 cm⁻¹, 7.3 km/s, 2.2 ps, 2.4%; branch 3 at q = (1/9, 0, 0), ×6, 28 cm⁻¹, 5.3 km/s, 4.2 ps, 2.1%; branch 2 at q = (1/9, 0, 1/5), ×6, 29 cm⁻¹, 6.7 km/s, 2.6 ps, 1.6%; branch 2 at q = (1/9, 0, 0), ×6, 25 cm⁻¹, 5.0 km/s, 3.0 ps, 1.3%; branch 2 at q = (1/9, 1/9, 2/5), ×12, 39 cm⁻¹, 5.3 km/s, 1.9 ps, 1.1%; branch 3 at q = (1/9, 1/9, 2/5), ×12, 50 cm⁻¹, 6.1 km/s, 1.1 ps, 0.9%; branch 4 at q = (1/9, 0, 1/5), ×6, 44 cm⁻¹, 5.0 km/s, 2.3 ps, 0.8%; branch 2 at q = (2/9, 1/9, 1/5), ×12, 56 cm⁻¹, 5.3 km/s, 1.4 ps, 0.8%. The modes nearest Γ also stand for the longer waves that the mesh misses, so their shares, and those of the lowest frequencies, depend on the mesh. The four-phonon rates are sampled at random, so the lifetime and share of a mode that is scattered mostly that way can be far off.", "It would be 72% higher without four-phonon scattering, the same with one isotope of each element, and 9% lower by relaxation times, which treat every collision as resisting the flow. The rise without four-phonon scattering is more than those collisions' share suggests, partly since it rests on modes with little other scattering, which are sampled coarsely. Tunnelling between modes gives 24% of it, or 0.55 W/(m K), which is left out of the shares of the heat above. Our own correction for the longest sound waves, which phono3py's mesh samples poorly, gives 4% of the conductivity. In grains of 100 nm, whose walls scatter every phonon, it is 2.20 W/(m K), or 96% as much. Of the heat in those grains, tunnelling aside, half is carried below 78 cm⁻¹ and nine tenths below 281, and the lowest three branches carry 48%. With the bulk crystal's tunnelling, the conductivity within such a grain is 2.18 W/(m K) along a, 2.18 along b and 2.25 along c. Tunnelling isn't calculated again for the mean values without four-phonon scattering, with one isotope of each element and in grains, but is held at 0.55 W/(m K).", "By the fitted force constants, the lowest optical mode at Γ is 11 cm⁻¹, with 100% of its kinetic energy on F; and the lowest mode of the waves that double the cell, at q = (0, 1/2, 1), is 25 cm⁻¹, with 100% of its kinetic energy on F. Under 40 cm⁻¹ the fit can be off by tens of cm⁻¹, and can hide a weak instability.", "At 300 K its phonons are strongly damped. Heat then also shifts their frequencies, which is left out, and can change the value by a third or more.", "A separate calculation of its harmonic spectrum, by frozen waves, found no imaginary mode at its own wavevectors.", "The remaining notes are on the crystal's structure and ground state.", "The crystal's structure is within 0.1 Å of space group Fm-3m.", "The crystal's relaxation began in space group Fm-3m with 8 atoms in the primitive cell, and didn't keep that symmetry."]}, "run_times": {"this_property": ["Drawing of randomly displaced supercells: 1 s on 4 vCPUs (AMD EPYC).", "r²SCAN+U single point, 50 runs (spin-polarised): from 41 s (48 atoms, 2×2×2 k-mesh) to 9.8 min (80 atoms, 6 k-points) on 16 vCPUs, summing to 3.2 h.", "r²SCAN+U single point, 6 runs (spin-polarised): from 14 min (48 atoms, 12 k-points) to 2.2 h (80 atoms, 9 k-points) on 16 vCPUs (AMD EPYC), summing to 4.5 h.", "r²SCAN+U single point, 2 runs (80 atoms, 2×2×2 k-mesh, spin-polarised): 26 to 33 min each on 32 vCPUs (AMD EPYC).", "r²SCAN+U single point, with its SCF unconverged, 3 runs (80 atoms, spin-polarised): from 14 min to 15 min (both of those: 2×2×2 k-mesh) on 16 vCPUs (AMD EPYC), summing to 43 min.", "PBEsol+U single point, 4 runs (16 atoms, spin-polarised): from 8 s (24 k-points, light settings) to 17 s (36 k-points) on 4 vCPUs (AMD EPYC), summing to 48 s.", "PBEsol+U search for the lowest filling of the orbitals, 2 runs (16 atoms, 8 k-points, spin-polarised, light settings): 6 to 39 s each on 4 vCPUs (AMD EPYC).", "PBEsol+U relaxation, 2 runs (16 atoms, spin-polarised): 13 s (36 k-points, 7 steps) and 18 s (150 k-points, 2 steps) on 16 vCPUs (AMD EPYC).", "PBEsol+U single point with band energies, 2 runs (16 atoms, 150 k-points, spin-polarised): 13 s (bands at 40 k-points) and 25 s (bands at 97 k-points) on 16 vCPUs (AMD EPYC).", "PBEsol+U DFPT permittivity and Born charges with their ground state (16 atoms, 60 k-points, 96-point k-mesh for the field's response in a reduced basis, spin-polarised): 3.4 min on 16 vCPUs (AMD EPYC).", "phono3py and FourPhonon, phonon Boltzmann transport with three-phonon scattering and randomly sampled four-phonon processes, after a fit of force constants to given forces (8 atoms, 1,215 three-phonon q-points): 3.2 min on 16 vCPUs (Intel Xeon).", "Together these used 168 vCPU-hours."]}}